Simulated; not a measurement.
{"material": "La₄Rh₃ on Cd₂SeTe(001)", "family": "metallic compounds on III–V and II–VI semiconductors", "design": {"semiconductor": "Cd2SeTe", "face": "(001)", "contact": "La4Rh3"}, "name": "La₄Rh₃ on Cd₂SeTe(001)", "semiconductor": "Cd2SeTe", "semiconductor_face": "(001)", "contact": "La4Rh3", "contact_structure": "relaxed from COD 1541074", "contact_space_group": "I-43d", "spin": "none, so any magnetic order is left out", "terminating_element": null, "segregated_element": null, "method": "Periodic cells of alternating semiconductor and contact, each with two interfaces and its own orientation of the contact, which takes the strain. The learned potential PET-MAD chose each cell's endings and arrangement. Our DFT code then relaxed all but the semiconductor's middle in r²SCAN (PAW, 480 eV). A barrier joins r²SCAN's Fermi level to the bulk's HSE06 band edges through the electrostatic potential in that middle, with spin–orbit coupling in the valence edge. It and the interface energy are means of the cell's two interfaces. The interface energy is against the bulk semiconductor and the strained contact, whose strain energy is the learned potential's, at the chemical potentials given, which are in the middle of any range that is left free, and against the pure element for any added atoms. That with no reservoir has each cell at the potentials that favour it least, of those that the two crystals allow with the difference between the two mixed elements held as given. A relaxation has settled once its forces are under 0.12 eV/Å and the next step promises under 0.03 eV, or once they are under 0.35 eV/Å and two steps have gained under 0.03 eV.", "check_against_measurements": {"summary": "This method failed its comparison with measurements on such contacts. Against 47 published barriers of cleanly laid contacts on III–V crystals, nearly all pure metals and two on an antimony-covered face, it was 0.30 eV off (root mean square), and 0.19 eV too low on average. The difference between two contacts on one crystal was 0.22 eV off, which is worse than the 0.17 eV of predicting none, though the difference between two semiconductors under one metal did beat that. These compounds, the ordered alloys and interface energies are unchecked. So these values are this method's, and aren't known to be a real contact's.", "properties": {}}, "notes": ["every interface is clean and at 0 K; the search lets the outer 3 to 4 Å of each crystal mix, which for a reactive metal can take up most or all of the contact, as that may be only 11 Å thick", "the search is short and can miss the lowest arrangement, and the barriers have no image lowering or band bending", "the k-mesh is shifted to leave out the zone's centre, so states at a band's very edge aren't sampled; a negative barrier means that the Fermi level lies in the band, and its size is rough", "VASP supplied the band edges' small steps from the k-mesh to the true extrema, and the spin–orbit shift", "the two mixed elements' chemical potentials differ as the energies of formation of CdSe and CdTe do, or as nearly as the contact allows", "Cd₂SeTe is an ordered crystal, which stands for the alloy with equal parts", "a parent compound's calculated gap is 0.2 to 0.4 eV too narrow, so this crystal's is probably narrower than the real alloy's", "the comparison with measurements above has no II–VI crystal; in a separate one, electron barriers on ZnS, ZnTe and CdTe were nearly 0.4 eV too low"], "caution": "Some of these results are doubtful; see the notes after them.", "electron_barrier_eV": -0.32, "hole_barrier_eV": 1.42, "hse06_band_gap_eV": 1.1, "interface_energy_J_per_m2": -1.5, "interface_energy_with_no_reservoir_J_per_m2": -0.88, "values_are": "means over the cells", "cells_without_a_result": 0, "barrier_standard_error_eV": 0.14, "barrier_standard_error_is": "from the 0.14 eV by which such a contact's cells usually scatter", "chemical_potentials_against_the_elements_eV": {"Cd": -0.55, "Se": -0.95, "Te": -0.55, "La": -0.65, "Rh": -0.87}, "cells": [{"contact_face": "(100)", "contact_strains_percent": [0.1, 0.1], "area_angstrom2": 81.0, "formula": "Cd30La25Rh16Se21Te16", "electron_barrier_eV": -0.32, "hole_barrier_eV": 1.42, "interface_energy_J_per_m2": -1.5, "rough_electron_barriers_at_the_semiconductors_upper_and_lower_faces_from_the_field_in_its_middle_eV": [-0.38, -0.26], "depth_of_the_deepest_atom_whose_bonding_differs_from_the_bulks_angstrom": 4.5, "k_mesh": [4, 4, 1], "largest_force_eV_per_angstrom": 0.118, "relaxation_settled": true, "thickest_mixed_layer_angstrom": 3.3, "contact_atoms": 41, "contact_atoms_over_3.6_angstrom_from_the_semiconductors": 15, "structure_from_the_learned_potential": {"lattice_angstrom": [[9.0, 0.0, 0.0], [0.0, 9.002, 0.0], [2.244, 2.662, 38.828]], "species": ["Rh", "La", "La", "Rh", "Rh", "Se", "La", "Se", "Se", "Se", "La", "La", "La", "Cd", "Rh", "Te", "Te", "Te", "Te", "Cd", "Cd", "Cd", "Cd", "Cd", "Se", "Se", "Se", "Se", "Cd", "Cd", "Cd", "Cd", "Te", "Te", "Te", "Te", "Cd", "Cd", "Cd", "Cd", "Se", "Se", "Se", "Se", "Cd", "Cd", "Cd", "Cd", "Te", "Te", "Te", "Te", "Cd", "Cd", "Cd", "Cd", "Se", "Se", "Se", "Se", "Cd", "Cd", "Cd", "Cd", "Te", "Te", "Te", "Te", "Cd", "Cd", "Cd", "Cd", "La", "Se", "La", "Se", "Se", "La", "La", "Se", "Rh", "Se", "La", "Rh", "La", "La", "Rh", "La", "La", "Rh", "Rh", "Rh", "La", "La", "Rh", "La", "La", "Rh", "Rh", "La", "La", "Rh", "La", "La", "Rh", "Rh", "La", "La"], "cartesian_positions_angstrom": [[5.266, 8.569, -17.018], [4.222, 5.651, -16.606], [5.233, 2.183, -16.108], [0.742, 5.175, -16.025], [2.52, 2.934, -15.772], [7.274, 5.231, -15.48], [8.888, 2.473, -15.313], [3.99, 8.118, -14.794], [0.32, 8.564, -14.669], [4.029, 4.162, -13.971], [1.645, 5.966, -13.731], [6.529, 7.385, -13.514], [2.874, 1.465, -13.188], [6.573, 1.664, -12.955], [-0.016, 0.32, -12.263], [0.278, 3.027, -11.974], [8.59, 6.706, -11.276], [4.152, 6.981, -11.072], [4.772, 2.218, -10.666], [1.687, 8.675, -10.363], [7.598, 0.66, -10.107], [4.485, 4.713, -9.365], [-0.005, 4.484, -9.375], [4.513, 8.949, -8.954], [6.824, 9.008, -7.726], [6.768, 4.52, -7.886], [2.159, -0.02, -7.776], [2.214, 4.51, -7.89], [6.75, 6.751, -6.324], [6.75, 2.25, -6.324], [2.25, 6.751, -6.324], [2.25, 2.25, -6.324], [0.0, 6.751, -4.631], [0.0, 2.25, -4.631], [4.5, 6.751, -4.631], [4.5, 2.25, -4.631], [0.0, 0.0, -2.94], [0.0, 4.501, -2.94], [4.5, 0.0, -2.94], [4.5, 4.501, -2.94], [6.75, 9.002, -1.47], [6.75, 4.501, -1.47], [2.25, 0.0, -1.47], [2.25, 4.501, -1.47], [6.75, 6.751, 0.0], [6.75, 2.25, 0.0], [2.25, 6.751, 0.0], [2.25, 2.25, 0.0], [0.0, 6.751, 1.693], [0.0, 2.25, 1.693], [4.5, 6.751, 1.693], [4.5, 2.25, 1.693], [0.0, 0.0, 3.384], [0.0, 4.501, 3.384], [4.5, 0.0, 3.384], [4.5, 4.501, 3.384], [6.75, 9.002, 4.854], [6.75, 4.501, 4.854], [2.25, 0.0, 4.854], [2.25, 4.501, 4.854], [6.75, 6.751, 6.324], [6.75, 2.25, 6.324], [2.25, 6.751, 6.324], [2.25, 2.25, 6.324], [0.021, 6.185, 7.967], [-0.071, 2.202, 8.017], [4.515, 6.796, 8.159], [4.515, 2.664, 8.165], [0.746, -0.302, 8.872], [3.422, 0.319, 9.072], [7.71, 2.775, 10.497], [6.618, 5.381, 9.756], [2.558, 6.704, 10.906], [1.759, 4.03, 11.559], [10.149, 1.186, 12.156], [8.733, 7.629, 11.477], [4.212, 9.026, 11.766], [4.682, 3.026, 11.626], [8.03, 5.038, 12.968], [4.956, 5.632, 13.396], [7.641, 2.284, 13.223], [3.205, 2.014, 14.211], [6.8, 8.849, 13.389], [0.948, 7.488, 13.844], [2.225, 4.727, 14.749], [3.223, 8.127, 14.798], [3.727, 5.261, 17.172], [5.866, 2.798, 15.651], [9.346, 1.433, 15.997], [3.075, 2.555, 16.644], [8.343, 4.08, 15.686], [6.546, 9.001, 16.259], [5.873, 6.363, 16.517], [9.063, 6.913, 16.673], [2.297, 7.419, 17.724], [3.943, 0.616, 18.261], [1.752, 3.874, 18.621], [4.86, 3.34, 18.73], [0.968, 0.831, 18.62], [7.41, 3.775, 18.989], [7.244, 0.325, 19.023], [7.401, 6.471, 19.816], [1.093, 7.18, 20.342], [4.586, 6.099, 20.077], [4.138, 8.927, 20.713], [0.626, 4.349, 20.948], [1.064, 1.498, 21.488], [4.603, 2.645, 21.593]]}, "structure_relaxed_in_r2scan": {"lattice_angstrom": [[9.0, 0.0, 0.0], [0.0, 9.002, 0.0], [2.132, 2.85, 38.977]], "species": ["Rh", "La", "La", "Rh", "Rh", "Se", "La", "Se", "Se", "Se", "La", "La", "La", "Cd", "Rh", "Te", "Te", "Te", "Te", "Cd", "Cd", "Cd", "Cd", "Cd", "Se", "Se", "Se", "Se", "Cd", "Cd", "Cd", "Cd", "Te", "Te", "Te", "Te", "Cd", "Cd", "Cd", "Cd", "Se", "Se", "Se", "Se", "Cd", "Cd", "Cd", "Cd", "Te", "Te", "Te", "Te", "Cd", "Cd", "Cd", "Cd", "Se", "Se", "Se", "Se", "Cd", "Cd", "Cd", "Cd", "Te", "Te", "Te", "Te", "Cd", "Cd", "Cd", "Cd", "La", "Se", "La", "Se", "Se", "La", "La", "Se", "Rh", "Se", "La", "Rh", "La", "La", "Rh", "La", "La", "Rh", "Rh", "Rh", "La", "La", "Rh", "La", "La", "Rh", "Rh", "La", "La", "Rh", "La", "La", "Rh", "Rh", "La", "La"], "cartesian_positions_angstrom": [[4.852, 8.351, -17.471], [4.475, 5.59, -16.5], [5.148, 1.907, -16.091], [0.894, 5.314, -16.558], [2.402, 2.879, -15.839], [7.477, 5.345, -15.425], [8.845, 2.529, -15.33], [3.896, 8.065, -14.802], [0.075, 8.589, -14.673], [3.867, 4.084, -14.024], [1.467, 5.95, -14.023], [6.527, 7.499, -13.391], [2.802, 1.378, -13.153], [6.518, 1.714, -12.888], [0.083, 0.361, -12.244], [0.159, 3.055, -11.968], [8.799, 6.737, -11.336], [4.303, 7.008, -10.956], [4.574, 2.219, -10.576], [1.734, 8.938, -10.28], [7.317, 0.462, -10.317], [4.509, 4.726, -9.32], [0.032, 4.54, -9.402], [4.571, 8.93, -8.83], [6.949, 9.008, -7.715], [6.808, 4.522, -7.853], [2.196, -0.009, -7.682], [2.215, 4.515, -7.838], [6.75, 6.751, -6.324], [6.75, 2.25, -6.324], [2.25, 6.751, -6.324], [2.25, 2.25, -6.324], [0.0, 6.751, -4.631], [0.0, 2.25, -4.631], [4.5, 6.751, -4.631], [4.5, 2.25, -4.631], [0.0, 0.0, -2.94], [0.0, 4.501, -2.94], [4.5, 0.0, -2.94], [4.5, 4.501, -2.94], [6.75, 9.002, -1.47], [6.75, 4.501, -1.47], [2.25, 0.0, -1.47], [2.25, 4.501, -1.47], [6.75, 6.751, 0.0], [6.75, 2.25, 0.0], [2.25, 6.751, 0.0], [2.25, 2.25, 0.0], [0.0, 6.751, 1.693], [0.0, 2.25, 1.693], [4.5, 6.751, 1.693], [4.5, 2.25, 1.693], [0.0, 0.0, 3.384], [0.0, 4.501, 3.384], [4.5, 0.0, 3.384], [4.5, 4.501, 3.384], [6.75, 9.002, 4.854], [6.75, 4.501, 4.854], [2.25, 0.0, 4.854], [2.25, 4.501, 4.854], [6.75, 6.751, 6.324], [6.75, 2.25, 6.324], [2.25, 6.751, 6.324], [2.25, 2.25, 6.324], [0.008, 6.159, 7.915], [-0.044, 2.218, 8.003], [4.508, 6.723, 8.119], [4.521, 2.658, 8.138], [0.757, -0.315, 8.858], [3.467, 0.259, 9.018], [7.683, 2.705, 10.509], [6.6, 5.299, 9.727], [2.518, 6.72, 11.04], [1.793, 3.996, 11.569], [10.153, 1.123, 12.132], [8.644, 7.642, 11.322], [4.216, 9.129, 11.724], [4.689, 3.091, 11.748], [8.087, 5.077, 12.915], [4.908, 5.722, 13.374], [7.645, 2.382, 13.239], [3.077, 2.042, 14.297], [6.867, 8.888, 13.391], [0.972, 7.487, 13.723], [2.204, 4.781, 14.867], [3.288, 8.159, 14.68], [4.089, 5.09, 17.512], [5.878, 2.706, 15.682], [9.36, 1.503, 15.987], [3.289, 2.647, 16.723], [8.414, 4.142, 15.797], [6.339, 8.955, 16.169], [5.883, 6.31, 16.403], [9.072, 6.977, 16.686], [2.376, 7.094, 17.661], [3.664, 0.418, 18.264], [1.736, 3.898, 18.617], [4.891, 2.873, 19.04], [0.82, 0.646, 18.66], [7.27, 3.941, 18.997], [7.138, 0.335, 18.922], [7.42, 6.443, 20.06], [1.084, 7.314, 20.495], [4.64, 6.226, 20.221], [4.669, 9.374, 20.744], [0.646, 4.542, 20.992], [0.665, 1.746, 21.557], [4.11, 2.825, 21.914]]}}], "notes_on_the_results": {"notes": ["in cell 1 the two interfaces together are rich in the semiconductor's anions, as the search could choose among a face's endings and add atoms; a real contact with fewer to draw on could have another barrier", "at electron barriers under 0.14 eV the Fermi level is inside r²SCAN's own conduction band, whose electrons may hold the barrier up", "in its cell the two crystals have mixed, so the interface isn't abrupt: the barrier there is that of the mixed layer found, and not of the contact's own crystal and face, and the interface energy includes the heat of that reaction, as far as this thin cell and short search let it go", "the search could add or remove atoms at the chemical potentials given, as if from a reservoir, and the interface energy includes what that gained; had the two crystals been their only source, with pure elements left over or the alloy's proportions shifted, the same cells would give −0.88 J/m², or less if those elements reacted in turn", "along (001) this ordered alloy is a stack of pure planes, and the search tried only three of each face's four endings, so which parent compound's layer meets the contact, and a surplus of up to a plane, may come from that limit or from only a slight preference"]}, "run_times": ["structure search with the learned potential PET-MAD (108 atoms): 561 s on 16 vCPUs (AMD EPYC).", "r²SCAN relaxation in our DFT code (108 atoms): 297 s on 16 vCPUs (AMD EPYC).", "r²SCAN single point in our DFT code (108 atoms): 1,546 s on 16 vCPUs (AMD EPYC)."]}